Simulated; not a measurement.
{"formula": "PdVO4", "space_group": "I4_1md", "property": "infrared spectrum", "method": {"name": "r²SCAN+U (U = 1 eV on V), from the harmonic vibrations at Γ and the Born charges, with those charges from Berry phases, and with the electronic permittivity in HSE06", "program": "dft", "known_error": "In our tests of r²SCAN on 200 measured infrared and Raman lines of 41 crystals, half of the frequencies were within 1.6% and nine in ten within 7%, soft ones worst, but no intensity was compared with a measurement; none of those tests was on a magnet or was in r²SCAN+U."}, "notes": ["By symmetry, the optical modes are 6B1 + 2B2, seen in Raman spectra alone; 5A1 + 9E, seen in both Raman and infrared spectra; and 2A2, seen in neither.", "Only a few kinds of bond are examined in naming a mode's motion, so it may also stretch others.", "The magnetic order has less symmetry than the atoms, and the modes are averaged over its domains, so any splitting that it causes is left out.", "The lines are at their harmonic, transverse frequencies. Stability away from Γ wasn't calculated. Intensities are areas, averaged over directions and for a mole of the formula as it's written. A relative one has the largest as 100, and is null where symmetry forbids the line. Brackets give the direction of the field that is absorbed. Only the main shares of the kinetic energy are given.", "HSE06, or a U, can also open a gap in a crystal that is really a metal, and an insulator's response then doesn't apply to it.", "The remaining notes are on the crystal's structure and ground state.", "Without a U, r²SCAN can turn an insulating oxide or halide with moments into a metal.", "r²SCAN can give a metal moments that are too large, or that the real one lacks, and can choose the wrong order."], "caution": "Some of these results are doubtful; see the notes after them.", "structure": {"cell": {"a": 6.403, "c": 5.997}, "sites": [["Pd", "4a", 0, 0, 0], ["V", "4a", 0, 0, 0.4981], ["O", "8b", 0, 0.303, 0.5091], ["O", "8b", 0, 0.3111, 0.9871]], "relaxed_in": "r²SCAN", "starting_structure": "a calculated one from the Alexandria database"}, "values": {"infrared_active_lines": 14, "strongest_line_cm-1": 193, "its_intensity_km_per_mol": 1354, "total_intensity_km_per_mol": 7513, "highest_polar_longitudinal_frequency_cm-1": 735, "lines": [{"frequency_cm-1": 123, "symmetry": "B2", "relative_intensity": null, "raman_active": true, "kinetic_energy": "O 100%"}, {"frequency_cm-1": 186, "symmetry": "E (⊥ c)", "relative_intensity": 37, "raman_active": true, "kinetic_energy": "V 44%, Pd 31%, O 25%"}, {"frequency_cm-1": 193, "symmetry": "E (⊥ c)", "relative_intensity": 100, "raman_active": true, "kinetic_energy": "O 45%, V 43%"}, {"frequency_cm-1": 195, "symmetry": "B1", "relative_intensity": null, "raman_active": true, "kinetic_energy": "Pd 58%, V 34%"}, {"frequency_cm-1": 275, "symmetry": "E (⊥ c)", "relative_intensity": 12, "raman_active": true, "kinetic_energy": "Pd 49%, O 40%"}, {"frequency_cm-1": 280, "symmetry": "B2", "relative_intensity": null, "raman_active": true, "kinetic_energy": "O 100%"}, {"frequency_cm-1": 296, "symmetry": "A2", "relative_intensity": null, "raman_active": false, "kinetic_energy": "O 100%"}, {"frequency_cm-1": 314, "symmetry": "E (⊥ c)", "relative_intensity": 22, "raman_active": true, "kinetic_energy": "O 78%, Pd 22%"}, {"frequency_cm-1": 335, "symmetry": "E (⊥ c)", "relative_intensity": 39, "raman_active": true, "kinetic_energy": "V 73%, Pd 20%"}, {"frequency_cm-1": 381, "symmetry": "A1 (∥ c)", "relative_intensity": 28, "raman_active": true, "kinetic_energy": "V 70%, Pd 28%"}, {"frequency_cm-1": 381, "symmetry": "B1", "relative_intensity": null, "raman_active": true, "kinetic_energy": "V 62%, Pd 32%"}, {"frequency_cm-1": 389, "symmetry": "A2", "relative_intensity": null, "raman_active": false, "kinetic_energy": "O 100%"}, {"frequency_cm-1": 419, "symmetry": "A1 (∥ c)", "relative_intensity": 57, "raman_active": true, "kinetic_energy": "O 93%", "motion": "stretches V–O"}, {"frequency_cm-1": 501, "symmetry": "E (⊥ c)", "relative_intensity": 33, "raman_active": true, "kinetic_energy": "O 96%", "motion": "stretches V–O"}, {"frequency_cm-1": 534, "symmetry": "E (⊥ c)", "relative_intensity": 3, "raman_active": true, "kinetic_energy": "O 99%", "motion": "stretches V–O and Pd–O"}, {"frequency_cm-1": 562, "symmetry": "B1", "relative_intensity": null, "raman_active": true, "kinetic_energy": "O 92%", "motion": "stretches Pd–O"}, {"frequency_cm-1": 572, "symmetry": "E (⊥ c)", "relative_intensity": 48, "raman_active": true, "kinetic_energy": "O 95%", "motion": "stretches Pd–O"}, {"frequency_cm-1": 594, "symmetry": "A1 (∥ c)", "relative_intensity": 69, "raman_active": true, "kinetic_energy": "O 81%, Pd 17%", "motion": "stretches Pd–O"}, {"frequency_cm-1": 597, "symmetry": "B1", "relative_intensity": null, "raman_active": true, "kinetic_energy": "O 96%", "motion": "stretches V–O and Pd–O"}, {"frequency_cm-1": 641, "symmetry": "A1 (∥ c)", "relative_intensity": 5, "raman_active": true, "kinetic_energy": "O 97%", "motion": "stretches Pd–O"}, {"frequency_cm-1": 648, "symmetry": "E (⊥ c)", "relative_intensity": 99, "raman_active": true, "kinetic_energy": "O 86%", "motion": "stretches Pd–O"}, {"frequency_cm-1": 683, "symmetry": "B1", "relative_intensity": null, "raman_active": true, "kinetic_energy": "O 98%", "motion": "stretches Pd–O and V–O"}, {"frequency_cm-1": 700, "symmetry": "A1 (∥ c)", "relative_intensity": 0, "raman_active": true, "kinetic_energy": "O 98%", "motion": "stretches Pd–O"}, {"frequency_cm-1": 743, "symmetry": "B1", "relative_intensity": null, "raman_active": true, "kinetic_energy": "O 100%", "motion": "stretches V–O"}]}, "ground_state": {"method": "r²SCAN", "program": "dft", "energy_above_hull_meV_per_atom": 89, "magnetic_order": "antiferromagnetic"}, "notes_on_the_results": {"notes": ["In r²SCAN the gap is under 0.3 eV, so the crystal was relaxed again in r²SCAN+U, with a U of 1 eV on V. These results are for that crystal, and the structure that is given is the one from which it began. The new cell is 0.3% smaller, and its gap on the k-mesh is 0.59 eV. In our tests HSE06's electronic permittivity was 5% below the measured one in MnO, and 7 to 25% below PBEsol+U's in four oxides.", "The second strongest line, at 648 cm⁻¹, is 99% as strong as the strongest, so a small error could make them change places.", "The Born charges, as means over directions and each element's atoms, are 2.99 for Pd, 6.04 for V and −2.26 for O. A line's dipole needn't follow from the mean Born charges, since their principal values run from 1.94 to 3.98 for Pd, from 3.17 to 8.77 for V and from −4.47 to −0.86 for O.", "The crystal has no gap in r²SCAN, and a separate run found one of 1.56 eV in HSE06."]}, "run_times": {"this_property": ["r²SCAN+U single point, 4 runs (24 atoms, spin-polarised): from 22 s (48 k-points) to 33 s (144 k-points) on 16 vCPUs (Intel Xeon), summing to 1.8 min.", "r²SCAN+U single point, 2 runs (24 atoms, 24 k-points, spin-polarised, light settings): 21 s each on 4 vCPUs (Intel Xeon).", "r²SCAN+U search for the lowest filling of the orbitals, 2 runs (24 atoms, 16 k-points, spin-polarised, light settings): 25 to 57 s each on 4 vCPUs (Intel Xeon).", "r²SCAN+U relaxation (24 atoms, 96 k-points, spin-polarised, 6 steps): 50 s on 16 vCPUs (Intel Xeon).", "r²SCAN+U single point with band energies, 3 runs (24 atoms, 144 k-points, spin-polarised): from 30 s (bands at 9 k-points) to 91 s (bands at 145 k-points) on 16 vCPUs (Intel Xeon), summing to 2.7 min.", "r²SCAN+U finite-difference Γ-point phonons with their ground state (24 atoms, 144 k-points, spin-polarised): 35 min on 16 vCPUs (Intel Xeon).", "r²SCAN+U single point with Berry-phase polarisation, 45 runs (24 atoms, 245 k-points, spin-polarised): 46 s to 3.6 min each on 16 vCPUs, summing to 91 min.", "HSE06 single point (24 atoms, 32 k-points, spin-polarised): 6.0 min on 16 vCPUs (Intel Xeon).", "HSE06 DFPT permittivity and Born charges with their ground state (24 atoms, 32 k-points, further k-points of its own for the field's response, spin-polarised): 19 min on 32 vCPUs (Intel Xeon).", "Together these used 47 vCPU-hours."]}}